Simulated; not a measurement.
{"series": "O₂ molecules in amorphous In–Zn oxide (In:Zn = 1:5)", "what_changes": "the site", "about": "These values are gathered from the members' own records, and the series may have further members that aren't given here. A pair of members is compared in the methods that have both. The methods disagree on it if two put it in opposite orders, each by more than any stated margin, and it's otherwise too close to tell if one is within that margin. Signs are counted likewise. A percentage is null where the mean size is within the margin. Agreement between methods doesn't show that they're right.", "quantities": [{"quantity": "the level (0/−2) from the conduction edge, in eV", "methods_and_checks": ["Plane-wave PAW DFT in our DFT code, in periodic amorphous cells of about 72 metal atoms that a learned potential quenched and r²SCAN relaxed. r²SCAN found the structures, and the hybrids are single points there. DD-PBE0 has 1/ε∞ of exact exchange, and HISS is a double range-separated hybrid. Each site is an O that was chosen beside its cell's widest void. \"HSE06, relaxed\" is no single point, but has each structure converged again in HSE06. At each charge DFT relaxed starting structures about the site. Where a first round of those gave a form of the wanted sort, with an even number of electrons, a learned potential proposed more. The lowest form of that sort was taken, which needn't be the lowest in the cell. Where hops were searched, it then settled, step by step, into any lower minimum that it reaches with its charge kept, either over less than 0.2 eV or, if that minimum is no hop away, by a way no higher than its lowest hop. The film wasn't annealed about it. The two added O stay bonded: as a molecule at 0, a superoxide at −1 and a peroxide at −2. Unlike other even forms, the molecule was relaxed with spin, as a triplet, and has to keep at least 1.4 of its spin of 2 on its own atoms. Two separate added O may lie lower, and so may the charge −4, as two oxide ions. The first starts lay within about 3.5 Å of the chosen O, and were followed wherever they relaxed to. No dispersion correction was added, which would lower a molecule's energy in the film. Its turning and rattling are treated as harmonic vibrations, which is crude in a wide void. A formation energy has the Fermi level at the same method's conduction edge, counts O from ½O₂ at rest, and has Kumagai and Oba's correction for a charge's images. A level (q/q′) is the Fermi level at which those charges' lowest forms tie. Unless they say otherwise, levels are counted from the same method's conduction edge in the perfect cell, with its atoms at rest, so a positive one is in the band. The valence edge is that cell's highest filled level, and a level under it means that the holes would rather be in the band. Two charges' forms may lie at different places, and what is calculated from both then includes the energy of that move. A site that has no such form, as one that traps nothing, has no value. At 30 sites of ten such defects in three compositions, r²SCAN's search was repeated with up to twice the starts and other random shakes. Of their 55 forms, 51 kept their energy within 0.05 eV. The other four differed by 0.3 to 0.5 eV (20 to 35% of r²SCAN's mean gap), two each way, so a search can miss a lower form. In cells four times as large, relaxed again in r²SCAN at the lower cutoff and with no new search, 55 formation energies moved by 0.13 eV, and 39 levels by 0.12 (root mean squares; both about 9% of that gap). Those of charged added O, of two holes and of two trapped electrons moved by up to 0.5. At the same structures, 16 r²SCAN levels differed in VASP by 0.04 eV, and 47 formation energies by 0.08 (root mean squares; 3 and 6% of that gap). From each method's conduction edge, 27 two-electron levels of added O, and of N, F or Cl in an O's place, lay on average 0.60 eV higher in r²SCAN than in the RPA with G₀W₀'s edge, and 0.42 higher in HSE06 (20 and 14% of G₀W₀'s gap). DD-PBE0's and HISS's differed from the RPA's by 2 and 4% of it (root mean squares). No energy or level of this defect in an amorphous film was compared with a measurement, so those and their trends with composition are unchecked. We found no sound measured energy of a peroxide of In, Ga or Zn. In crystals, the enthalpies of making Li₂O₂, SrO₂ and BaO₂ from their metals' oxides and O₂ were compared with measured ones, at 298 K and with r²SCAN's harmonic modes. HSE06's were too high by 0.29 eV for each added O (a root mean square; 49% of their size), which misses our bar of 0.2 eV, DD-PBE0's by 49%, HISS's by 41% and r²SCAN's by 27%. HSE06's changes between metals were off by 17% of the measured changes, within our bar of 50%. HSE06's gap of amorphous InGaZnO₄ is 21% under measured ones, and DD-PBE0's and HISS's are 8 to 9% over."], "members": [{"member": "cell 1, site 123", "r²SCAN": -0.73, "HSE06": -1.03, "DD-PBE0": -1.35, "HISS": -1.52, "HSE06, relaxed": -1.04}, {"member": "cell 2, site 92", "note": "One of its forms is shallow in r²SCAN.", "r²SCAN": -0.23, "HSE06": -0.58, "DD-PBE0": -0.91, "HISS": -1.11, "HSE06, relaxed": -0.56}, {"member": "cell 3, site 132", "note": "Its charges' forms lie 6.1 Å apart.", "r²SCAN": -0.14, "HSE06": -0.34, "DD-PBE0": -0.66, "HISS": -0.81, "HSE06, relaxed": -0.36}, {"member": "cell 4, site 77", "note": "Its charges' forms lie 2.2 Å apart.", "r²SCAN": -0.62, "HSE06": -0.94, "DD-PBE0": -1.26, "HISS": -1.46, "HSE06, relaxed": -0.93}, {"member": "cell 5, site 116", "note": "Its charges' forms lie 3.4 Å apart.", "r²SCAN": -0.35, "HSE06": -0.65, "DD-PBE0": -0.98, "HISS": -1.2, "HSE06, relaxed": -0.66}, {"member": "cell 6, site 131", "note": "One of its forms is shallow in r²SCAN.", "r²SCAN": -0.35, "HSE06": -0.7, "DD-PBE0": -1.02, "HISS": -1.26, "HSE06, relaxed": -0.68}], "agreement": {"margin": 0.05, "all methods": {"on_each_member's_sign": {"agree": 6, "disagree": 0}, "on_each_pair's_order": {"agree": 14, "disagree": 0, "too_close_to_tell": 1}}, "HSE06 against r²SCAN": {"on_each_member's_sign": {"agree": 6, "disagree": 0}, "on_each_pair's_order": {"agree": 14, "disagree": 0, "too_close_to_tell": 1}, "mean_difference": -0.303, "mean_absolute_difference_as_percent_of_the_mean_size": 75.2, "mean_absolute_difference_in_changes_between_members_as_percent_of_their_mean_size": 22.3}, "DD-PBE0 against r²SCAN": {"on_each_member's_sign": {"agree": 6, "disagree": 0}, "on_each_pair's_order": {"agree": 14, "disagree": 0, "too_close_to_tell": 1}, "mean_difference": -0.627, "mean_absolute_difference_as_percent_of_the_mean_size": 155.4, "mean_absolute_difference_in_changes_between_members_as_percent_of_their_mean_size": 23.3}, "HISS against r²SCAN": {"on_each_member's_sign": {"agree": 6, "disagree": 0}, "on_each_pair's_order": {"agree": 14, "disagree": 0, "too_close_to_tell": 1}, "mean_difference": -0.823, "mean_absolute_difference_as_percent_of_the_mean_size": 204.1, "mean_absolute_difference_in_changes_between_members_as_percent_of_their_mean_size": 35.9}, "HSE06, relaxed against r²SCAN": {"on_each_member's_sign": {"agree": 6, "disagree": 0}, "on_each_pair's_order": {"agree": 14, "disagree": 0, "too_close_to_tell": 1}, "mean_difference": -0.302, "mean_absolute_difference_as_percent_of_the_mean_size": 74.8, "mean_absolute_difference_in_changes_between_members_as_percent_of_their_mean_size": 14.8}}}, {"quantity": "the level (0/−1) from the conduction edge, in eV", "methods_and_checks": ["Plane-wave PAW DFT in our DFT code, in periodic amorphous cells of about 72 metal atoms that a learned potential quenched and r²SCAN relaxed. r²SCAN found the structures, and the hybrids are single points there. DD-PBE0 has 1/ε∞ of exact exchange, and HISS is a double range-separated hybrid. Each site is an O that was chosen beside its cell's widest void. \"HSE06, relaxed\" is no single point, but has each structure converged again in HSE06. At each charge DFT relaxed starting structures about the site. Where a first round of those gave a form of the wanted sort, with an even number of electrons, a learned potential proposed more. The lowest form of that sort was taken, which needn't be the lowest in the cell. Where hops were searched, it then settled, step by step, into any lower minimum that it reaches with its charge kept, either over less than 0.2 eV or, if that minimum is no hop away, by a way no higher than its lowest hop. The film wasn't annealed about it. The two added O stay bonded: as a molecule at 0, a superoxide at −1 and a peroxide at −2. Unlike other even forms, the molecule was relaxed with spin, as a triplet, and has to keep at least 1.4 of its spin of 2 on its own atoms. Two separate added O may lie lower, and so may the charge −4, as two oxide ions. The first starts lay within about 3.5 Å of the chosen O, and were followed wherever they relaxed to. No dispersion correction was added, which would lower a molecule's energy in the film. Its turning and rattling are treated as harmonic vibrations, which is crude in a wide void. A formation energy has the Fermi level at the same method's conduction edge, counts O from ½O₂ at rest, and has Kumagai and Oba's correction for a charge's images. A level (q/q′) is the Fermi level at which those charges' lowest forms tie. Unless they say otherwise, levels are counted from the same method's conduction edge in the perfect cell, with its atoms at rest, so a positive one is in the band. The valence edge is that cell's highest filled level, and a level under it means that the holes would rather be in the band. Two charges' forms may lie at different places, and what is calculated from both then includes the energy of that move. A site that has no such form, as one that traps nothing, has no value. At 30 sites of ten such defects in three compositions, r²SCAN's search was repeated with up to twice the starts and other random shakes. Of their 55 forms, 51 kept their energy within 0.05 eV. The other four differed by 0.3 to 0.5 eV (20 to 35% of r²SCAN's mean gap), two each way, so a search can miss a lower form. In cells four times as large, relaxed again in r²SCAN at the lower cutoff and with no new search, 55 formation energies moved by 0.13 eV, and 39 levels by 0.12 (root mean squares; both about 9% of that gap). Those of charged added O, of two holes and of two trapped electrons moved by up to 0.5. At the same structures, 16 r²SCAN levels differed in VASP by 0.04 eV, and 47 formation energies by 0.08 (root mean squares; 3 and 6% of that gap). From each method's conduction edge, 27 two-electron levels of added O, and of N, F or Cl in an O's place, lay on average 0.60 eV higher in r²SCAN than in the RPA with G₀W₀'s edge, and 0.42 higher in HSE06 (20 and 14% of G₀W₀'s gap). DD-PBE0's and HISS's differed from the RPA's by 2 and 4% of it (root mean squares). No energy or level of this defect in an amorphous film was compared with a measurement, so those and their trends with composition are unchecked. We found no sound measured energy of a peroxide of In, Ga or Zn. In crystals, the enthalpies of making Li₂O₂, SrO₂ and BaO₂ from their metals' oxides and O₂ were compared with measured ones, at 298 K and with r²SCAN's harmonic modes. HSE06's were too high by 0.29 eV for each added O (a root mean square; 49% of their size), which misses our bar of 0.2 eV, DD-PBE0's by 49%, HISS's by 41% and r²SCAN's by 27%. HSE06's changes between metals were off by 17% of the measured changes, within our bar of 50%. HSE06's gap of amorphous InGaZnO₄ is 21% under measured ones, and DD-PBE0's and HISS's are 8 to 9% over."], "members": [{"member": "cell 1, site 123", "r²SCAN": -1.15, "HSE06": -1.54, "DD-PBE0": -1.86, "HISS": -2.06, "HSE06, relaxed": -1.53}, {"member": "cell 2, site 92", "r²SCAN": -0.49, "HSE06": -0.97, "DD-PBE0": -1.3, "HISS": -1.58, "HSE06, relaxed": -0.92}, {"member": "cell 3, site 132", "note": "Its charges' forms lie 5.9 Å apart.", "r²SCAN": -0.82, "HSE06": -1.11, "DD-PBE0": -1.43, "HISS": -1.8, "HSE06, relaxed": -1.13}, {"member": "cell 4, site 77", "r²SCAN": -0.59, "HSE06": -0.92, "DD-PBE0": -1.24, "HISS": -1.45, "HSE06, relaxed": -0.88}, {"member": "cell 5, site 116", "r²SCAN": -0.44, "HSE06": -0.71, "DD-PBE0": -1.03, "HISS": -1.23, "HSE06, relaxed": -0.74}, {"member": "cell 6, site 131", "r²SCAN": -0.67, "HSE06": -1.16, "DD-PBE0": -1.49, "HISS": -1.81, "HSE06, relaxed": -1.09}], "agreement": {"margin": 0.05, "all methods": {"on_each_member's_sign": {"agree": 6, "disagree": 0}, "on_each_pair's_order": {"agree": 12, "disagree": 2, "too_close_to_tell": 1}}, "HSE06 against r²SCAN": {"on_each_member's_sign": {"agree": 6, "disagree": 0}, "on_each_pair's_order": {"agree": 12, "disagree": 0, "too_close_to_tell": 3}, "mean_difference": -0.375, "mean_absolute_difference_as_percent_of_the_mean_size": 54.1, "mean_absolute_difference_in_changes_between_members_as_percent_of_their_mean_size": 37.4}, "DD-PBE0 against r²SCAN": {"on_each_member's_sign": {"agree": 6, "disagree": 0}, "on_each_pair's_order": {"agree": 12, "disagree": 2, "too_close_to_tell": 1}, "mean_difference": -0.698, "mean_absolute_difference_as_percent_of_the_mean_size": 100.7, "mean_absolute_difference_in_changes_between_members_as_percent_of_their_mean_size": 39.2}, "HISS against r²SCAN": {"on_each_member's_sign": {"agree": 6, "disagree": 0}, "on_each_pair's_order": {"agree": 12, "disagree": 1, "too_close_to_tell": 2}, "mean_difference": -0.962, "mean_absolute_difference_as_percent_of_the_mean_size": 138.7, "mean_absolute_difference_in_changes_between_members_as_percent_of_their_mean_size": 54.3}, "HSE06, relaxed against r²SCAN": {"on_each_member's_sign": {"agree": 6, "disagree": 0}, "on_each_pair's_order": {"agree": 12, "disagree": 0, "too_close_to_tell": 3}, "mean_difference": -0.355, "mean_absolute_difference_as_percent_of_the_mean_size": 51.2, "mean_absolute_difference_in_changes_between_members_as_percent_of_their_mean_size": 24.5}}}, {"quantity": "the level (−1/−2) from the conduction edge, in eV", "methods_and_checks": ["Plane-wave PAW DFT in our DFT code, in periodic amorphous cells of about 72 metal atoms that a learned potential quenched and r²SCAN relaxed. r²SCAN found the structures, and the hybrids are single points there. DD-PBE0 has 1/ε∞ of exact exchange, and HISS is a double range-separated hybrid. Each site is an O that was chosen beside its cell's widest void. \"HSE06, relaxed\" is no single point, but has each structure converged again in HSE06. At each charge DFT relaxed starting structures about the site. Where a first round of those gave a form of the wanted sort, with an even number of electrons, a learned potential proposed more. The lowest form of that sort was taken, which needn't be the lowest in the cell. Where hops were searched, it then settled, step by step, into any lower minimum that it reaches with its charge kept, either over less than 0.2 eV or, if that minimum is no hop away, by a way no higher than its lowest hop. The film wasn't annealed about it. The two added O stay bonded: as a molecule at 0, a superoxide at −1 and a peroxide at −2. Unlike other even forms, the molecule was relaxed with spin, as a triplet, and has to keep at least 1.4 of its spin of 2 on its own atoms. Two separate added O may lie lower, and so may the charge −4, as two oxide ions. The first starts lay within about 3.5 Å of the chosen O, and were followed wherever they relaxed to. No dispersion correction was added, which would lower a molecule's energy in the film. Its turning and rattling are treated as harmonic vibrations, which is crude in a wide void. A formation energy has the Fermi level at the same method's conduction edge, counts O from ½O₂ at rest, and has Kumagai and Oba's correction for a charge's images. A level (q/q′) is the Fermi level at which those charges' lowest forms tie. Unless they say otherwise, levels are counted from the same method's conduction edge in the perfect cell, with its atoms at rest, so a positive one is in the band. The valence edge is that cell's highest filled level, and a level under it means that the holes would rather be in the band. Two charges' forms may lie at different places, and what is calculated from both then includes the energy of that move. A site that has no such form, as one that traps nothing, has no value. At 30 sites of ten such defects in three compositions, r²SCAN's search was repeated with up to twice the starts and other random shakes. Of their 55 forms, 51 kept their energy within 0.05 eV. The other four differed by 0.3 to 0.5 eV (20 to 35% of r²SCAN's mean gap), two each way, so a search can miss a lower form. In cells four times as large, relaxed again in r²SCAN at the lower cutoff and with no new search, 55 formation energies moved by 0.13 eV, and 39 levels by 0.12 (root mean squares; both about 9% of that gap). Those of charged added O, of two holes and of two trapped electrons moved by up to 0.5. At the same structures, 16 r²SCAN levels differed in VASP by 0.04 eV, and 47 formation energies by 0.08 (root mean squares; 3 and 6% of that gap). From each method's conduction edge, 27 two-electron levels of added O, and of N, F or Cl in an O's place, lay on average 0.60 eV higher in r²SCAN than in the RPA with G₀W₀'s edge, and 0.42 higher in HSE06 (20 and 14% of G₀W₀'s gap). DD-PBE0's and HISS's differed from the RPA's by 2 and 4% of it (root mean squares). No energy or level of this defect in an amorphous film was compared with a measurement, so those and their trends with composition are unchecked. We found no sound measured energy of a peroxide of In, Ga or Zn. In crystals, the enthalpies of making Li₂O₂, SrO₂ and BaO₂ from their metals' oxides and O₂ were compared with measured ones, at 298 K and with r²SCAN's harmonic modes. HSE06's were too high by 0.29 eV for each added O (a root mean square; 49% of their size), which misses our bar of 0.2 eV, DD-PBE0's by 49%, HISS's by 41% and r²SCAN's by 27%. HSE06's changes between metals were off by 17% of the measured changes, within our bar of 50%. HSE06's gap of amorphous InGaZnO₄ is 21% under measured ones, and DD-PBE0's and HISS's are 8 to 9% over."], "members": [{"member": "cell 1, site 123", "r²SCAN": -0.3, "HSE06": -0.52, "DD-PBE0": -0.84, "HISS": -0.98, "HSE06, relaxed": -0.54}, {"member": "cell 2, site 92", "note": "One of its forms is shallow in r²SCAN.", "r²SCAN": 0.03, "HSE06": -0.2, "DD-PBE0": -0.52, "HISS": -0.64, "HSE06, relaxed": -0.2}, {"member": "cell 3, site 132", "r²SCAN": 0.55, "HSE06": 0.42, "DD-PBE0": 0.11, "HISS": 0.18, "HSE06, relaxed": 0.42}, {"member": "cell 4, site 77", "r²SCAN": -0.65, "HSE06": -0.97, "DD-PBE0": -1.28, "HISS": -1.48, "HSE06, relaxed": -0.98}, {"member": "cell 5, site 116", "note": "Its charges' forms lie 2.7 Å apart.", "r²SCAN": -0.26, "HSE06": -0.6, "DD-PBE0": -0.92, "HISS": -1.16, "HSE06, relaxed": -0.57}, {"member": "cell 6, site 131", "note": "One of its forms is shallow in r²SCAN.", "r²SCAN": -0.02, "HSE06": -0.25, "DD-PBE0": -0.56, "HISS": -0.71, "HSE06, relaxed": -0.27}], "agreement": {"margin": 0.05, "all methods": {"on_each_member's_sign": {"agree": 4, "disagree": 0, "too_close_to_tell": 2}, "on_each_pair's_order": {"agree": 13, "disagree": 0, "too_close_to_tell": 2}}, "HSE06 against r²SCAN": {"on_each_member's_sign": {"agree": 4, "disagree": 0, "too_close_to_tell": 2}, "on_each_pair's_order": {"agree": 13, "disagree": 0, "too_close_to_tell": 2}, "mean_difference": -0.245, "mean_absolute_difference_as_percent_of_the_mean_size": 81.2, "mean_absolute_difference_in_changes_between_members_as_percent_of_their_mean_size": 18.7}, "DD-PBE0 against r²SCAN": {"on_each_member's_sign": {"agree": 4, "disagree": 0, "too_close_to_tell": 2}, "on_each_pair's_order": {"agree": 13, "disagree": 0, "too_close_to_tell": 2}, "mean_difference": -0.56, "mean_absolute_difference_as_percent_of_the_mean_size": 185.6, "mean_absolute_difference_in_changes_between_members_as_percent_of_their_mean_size": 19.1}, "HISS against r²SCAN": {"on_each_member's_sign": {"agree": 4, "disagree": 0, "too_close_to_tell": 2}, "on_each_pair's_order": {"agree": 13, "disagree": 0, "too_close_to_tell": 2}, "mean_difference": -0.69, "mean_absolute_difference_as_percent_of_the_mean_size": 228.7, "mean_absolute_difference_in_changes_between_members_as_percent_of_their_mean_size": 43.4}, "HSE06, relaxed against r²SCAN": {"on_each_member's_sign": {"agree": 4, "disagree": 0, "too_close_to_tell": 2}, "on_each_pair's_order": {"agree": 13, "disagree": 0, "too_close_to_tell": 2}, "mean_difference": -0.248, "mean_absolute_difference_as_percent_of_the_mean_size": 82.3, "mean_absolute_difference_in_changes_between_members_as_percent_of_their_mean_size": 17.3}}}, {"quantity": "the correlation energy U, which is the second electron's level less the first's, in eV", "methods_and_checks": ["Plane-wave PAW DFT in our DFT code, in periodic amorphous cells of about 72 metal atoms that a learned potential quenched and r²SCAN relaxed. r²SCAN found the structures, and the hybrids are single points there. DD-PBE0 has 1/ε∞ of exact exchange, and HISS is a double range-separated hybrid. Each site is an O that was chosen beside its cell's widest void. \"HSE06, relaxed\" is no single point, but has each structure converged again in HSE06. At each charge DFT relaxed starting structures about the site. Where a first round of those gave a form of the wanted sort, with an even number of electrons, a learned potential proposed more. The lowest form of that sort was taken, which needn't be the lowest in the cell. Where hops were searched, it then settled, step by step, into any lower minimum that it reaches with its charge kept, either over less than 0.2 eV or, if that minimum is no hop away, by a way no higher than its lowest hop. The film wasn't annealed about it. The two added O stay bonded: as a molecule at 0, a superoxide at −1 and a peroxide at −2. Unlike other even forms, the molecule was relaxed with spin, as a triplet, and has to keep at least 1.4 of its spin of 2 on its own atoms. Two separate added O may lie lower, and so may the charge −4, as two oxide ions. The first starts lay within about 3.5 Å of the chosen O, and were followed wherever they relaxed to. No dispersion correction was added, which would lower a molecule's energy in the film. Its turning and rattling are treated as harmonic vibrations, which is crude in a wide void. A formation energy has the Fermi level at the same method's conduction edge, counts O from ½O₂ at rest, and has Kumagai and Oba's correction for a charge's images. A level (q/q′) is the Fermi level at which those charges' lowest forms tie. Unless they say otherwise, levels are counted from the same method's conduction edge in the perfect cell, with its atoms at rest, so a positive one is in the band. The valence edge is that cell's highest filled level, and a level under it means that the holes would rather be in the band. Two charges' forms may lie at different places, and what is calculated from both then includes the energy of that move. A site that has no such form, as one that traps nothing, has no value. At 30 sites of ten such defects in three compositions, r²SCAN's search was repeated with up to twice the starts and other random shakes. Of their 55 forms, 51 kept their energy within 0.05 eV. The other four differed by 0.3 to 0.5 eV (20 to 35% of r²SCAN's mean gap), two each way, so a search can miss a lower form. In cells four times as large, relaxed again in r²SCAN at the lower cutoff and with no new search, 55 formation energies moved by 0.13 eV, and 39 levels by 0.12 (root mean squares; both about 9% of that gap). Those of charged added O, of two holes and of two trapped electrons moved by up to 0.5. At the same structures, 16 r²SCAN levels differed in VASP by 0.04 eV, and 47 formation energies by 0.08 (root mean squares; 3 and 6% of that gap). From each method's conduction edge, 27 two-electron levels of added O, and of N, F or Cl in an O's place, lay on average 0.60 eV higher in r²SCAN than in the RPA with G₀W₀'s edge, and 0.42 higher in HSE06 (20 and 14% of G₀W₀'s gap). DD-PBE0's and HISS's differed from the RPA's by 2 and 4% of it (root mean squares). No energy or level of this defect in an amorphous film was compared with a measurement, so those and their trends with composition are unchecked. We found no sound measured energy of a peroxide of In, Ga or Zn. In crystals, the enthalpies of making Li₂O₂, SrO₂ and BaO₂ from their metals' oxides and O₂ were compared with measured ones, at 298 K and with r²SCAN's harmonic modes. HSE06's were too high by 0.29 eV for each added O (a root mean square; 49% of their size), which misses our bar of 0.2 eV, DD-PBE0's by 49%, HISS's by 41% and r²SCAN's by 27%. HSE06's changes between metals were off by 17% of the measured changes, within our bar of 50%. HSE06's gap of amorphous InGaZnO₄ is 21% under measured ones, and DD-PBE0's and HISS's are 8 to 9% over."], "members": [{"member": "cell 1, site 123", "r²SCAN": 0.85, "HSE06": 1.01, "DD-PBE0": 1.02, "HISS": 1.08, "HSE06, relaxed": 0.99}, {"member": "cell 2, site 92", "note": "One of its forms is shallow in r²SCAN.", "r²SCAN": 0.52, "HSE06": 0.77, "DD-PBE0": 0.79, "HISS": 0.94, "HSE06, relaxed": 0.71}, {"member": "cell 3, site 132", "note": "Its charges' forms lie up to 6.1 Å apart.", "r²SCAN": 1.37, "HSE06": 1.53, "DD-PBE0": 1.55, "HISS": 1.97, "HSE06, relaxed": 1.55}, {"member": "cell 4, site 77", "note": "Its charges' forms lie up to 2.2 Å apart.", "r²SCAN": -0.05, "HSE06": -0.05, "DD-PBE0": -0.05, "HISS": -0.03, "HSE06, relaxed": -0.1}, {"member": "cell 5, site 116", "note": "Its charges' forms lie up to 3.4 Å apart.", "r²SCAN": 0.18, "HSE06": 0.11, "DD-PBE0": 0.11, "HISS": 0.07, "HSE06, relaxed": 0.17}, {"member": "cell 6, site 131", "note": "One of its forms is shallow in r²SCAN.", "r²SCAN": 0.65, "HSE06": 0.91, "DD-PBE0": 0.93, "HISS": 1.1, "HSE06, relaxed": 0.81}], "agreement": {"margin": 0.05, "all methods": {"on_each_member's_sign": {"agree": 5, "disagree": 0, "too_close_to_tell": 1}, "on_each_pair's_order": {"agree": 14, "disagree": 0, "too_close_to_tell": 1}}, "HSE06 against r²SCAN": {"on_each_member's_sign": {"agree": 5, "disagree": 0, "too_close_to_tell": 1}, "on_each_pair's_order": {"agree": 15, "disagree": 0}, "mean_difference": 0.127, "mean_absolute_difference_as_percent_of_the_mean_size": 24.9, "mean_absolute_difference_in_changes_between_members_as_percent_of_their_mean_size": 26.0}, "DD-PBE0 against r²SCAN": {"on_each_member's_sign": {"agree": 5, "disagree": 0, "too_close_to_tell": 1}, "on_each_pair's_order": {"agree": 15, "disagree": 0}, "mean_difference": 0.138, "mean_absolute_difference_as_percent_of_the_mean_size": 26.8, "mean_absolute_difference_in_changes_between_members_as_percent_of_their_mean_size": 27.8}, "HISS against r²SCAN": {"on_each_member's_sign": {"agree": 5, "disagree": 0, "too_close_to_tell": 1}, "on_each_pair's_order": {"agree": 14, "disagree": 0, "too_close_to_tell": 1}, "mean_difference": 0.268, "mean_absolute_difference_as_percent_of_the_mean_size": 50.6, "mean_absolute_difference_in_changes_between_members_as_percent_of_their_mean_size": 54.4}, "HSE06, relaxed against r²SCAN": {"on_each_member's_sign": {"agree": 5, "disagree": 0, "too_close_to_tell": 1}, "on_each_pair's_order": {"agree": 15, "disagree": 0}, "mean_difference": 0.102, "mean_absolute_difference_as_percent_of_the_mean_size": 20.2, "mean_absolute_difference_in_changes_between_members_as_percent_of_their_mean_size": 19.4}}}, {"quantity": "the formation energy at charge 0, in eV", "methods_and_checks": ["Plane-wave PAW DFT in our DFT code, in periodic amorphous cells of about 72 metal atoms that a learned potential quenched and r²SCAN relaxed. r²SCAN found the structures, and the hybrids are single points there. DD-PBE0 has 1/ε∞ of exact exchange, and HISS is a double range-separated hybrid. Each site is an O that was chosen beside its cell's widest void. \"HSE06, relaxed\" is no single point, but has each structure converged again in HSE06. At each charge DFT relaxed starting structures about the site. Where a first round of those gave a form of the wanted sort, with an even number of electrons, a learned potential proposed more. The lowest form of that sort was taken, which needn't be the lowest in the cell. Where hops were searched, it then settled, step by step, into any lower minimum that it reaches with its charge kept, either over less than 0.2 eV or, if that minimum is no hop away, by a way no higher than its lowest hop. The film wasn't annealed about it. The two added O stay bonded: as a molecule at 0, a superoxide at −1 and a peroxide at −2. Unlike other even forms, the molecule was relaxed with spin, as a triplet, and has to keep at least 1.4 of its spin of 2 on its own atoms. Two separate added O may lie lower, and so may the charge −4, as two oxide ions. The first starts lay within about 3.5 Å of the chosen O, and were followed wherever they relaxed to. No dispersion correction was added, which would lower a molecule's energy in the film. Its turning and rattling are treated as harmonic vibrations, which is crude in a wide void. A formation energy has the Fermi level at the same method's conduction edge, counts O from ½O₂ at rest, and has Kumagai and Oba's correction for a charge's images. A level (q/q′) is the Fermi level at which those charges' lowest forms tie. Unless they say otherwise, levels are counted from the same method's conduction edge in the perfect cell, with its atoms at rest, so a positive one is in the band. The valence edge is that cell's highest filled level, and a level under it means that the holes would rather be in the band. Two charges' forms may lie at different places, and what is calculated from both then includes the energy of that move. A site that has no such form, as one that traps nothing, has no value. At 30 sites of ten such defects in three compositions, r²SCAN's search was repeated with up to twice the starts and other random shakes. Of their 55 forms, 51 kept their energy within 0.05 eV. The other four differed by 0.3 to 0.5 eV (20 to 35% of r²SCAN's mean gap), two each way, so a search can miss a lower form. In cells four times as large, relaxed again in r²SCAN at the lower cutoff and with no new search, 55 formation energies moved by 0.13 eV, and 39 levels by 0.12 (root mean squares; both about 9% of that gap). Those of charged added O, of two holes and of two trapped electrons moved by up to 0.5. At the same structures, 16 r²SCAN levels differed in VASP by 0.04 eV, and 47 formation energies by 0.08 (root mean squares; 3 and 6% of that gap). From each method's conduction edge, 27 two-electron levels of added O, and of N, F or Cl in an O's place, lay on average 0.60 eV higher in r²SCAN than in the RPA with G₀W₀'s edge, and 0.42 higher in HSE06 (20 and 14% of G₀W₀'s gap). DD-PBE0's and HISS's differed from the RPA's by 2 and 4% of it (root mean squares). No energy or level of this defect in an amorphous film was compared with a measurement, so those and their trends with composition are unchecked. We found no sound measured energy of a peroxide of In, Ga or Zn. In crystals, the enthalpies of making Li₂O₂, SrO₂ and BaO₂ from their metals' oxides and O₂ were compared with measured ones, at 298 K and with r²SCAN's harmonic modes. HSE06's were too high by 0.29 eV for each added O (a root mean square; 49% of their size), which misses our bar of 0.2 eV, DD-PBE0's by 49%, HISS's by 41% and r²SCAN's by 27%. HSE06's changes between metals were off by 17% of the measured changes, within our bar of 50%. HSE06's gap of amorphous InGaZnO₄ is 21% under measured ones, and DD-PBE0's and HISS's are 8 to 9% over."], "members": [{"member": "cell 1, site 123", "r²SCAN": 0.58, "HSE06": 1.11, "DD-PBE0": 1.09, "HISS": 0.99, "HSE06, relaxed": 1.06}, {"member": "cell 2, site 92", "r²SCAN": 1.42, "HSE06": 2.23, "DD-PBE0": 2.22, "HISS": 2.28, "HSE06, relaxed": 2.14}, {"member": "cell 3, site 132", "r²SCAN": 0.95, "HSE06": 1.4, "DD-PBE0": 1.38, "HISS": 1.2, "HSE06, relaxed": 1.38}, {"member": "cell 4, site 77", "r²SCAN": 1.13, "HSE06": 1.77, "DD-PBE0": 1.76, "HISS": 1.7, "HSE06, relaxed": 1.69}, {"member": "cell 5, site 116", "r²SCAN": 1.36, "HSE06": 2.0, "DD-PBE0": 1.98, "HISS": 1.97, "HSE06, relaxed": 1.95}, {"member": "cell 6, site 131", "r²SCAN": 0.77, "HSE06": 1.52, "DD-PBE0": 1.51, "HISS": 1.52, "HSE06, relaxed": 1.42}], "agreement": {"margin": 0.05, "all methods": {"on_each_member's_sign": {"agree": 6, "disagree": 0}, "on_each_pair's_order": {"agree": 14, "disagree": 1}}, "HSE06 against r²SCAN": {"on_each_member's_sign": {"agree": 6, "disagree": 0}, "on_each_pair's_order": {"agree": 14, "disagree": 1}, "mean_difference": 0.637, "mean_absolute_difference_as_percent_of_the_mean_size": 61.5, "mean_absolute_difference_in_changes_between_members_as_percent_of_their_mean_size": 40.0}, "DD-PBE0 against r²SCAN": {"on_each_member's_sign": {"agree": 6, "disagree": 0}, "on_each_pair's_order": {"agree": 14, "disagree": 1}, "mean_difference": 0.622, "mean_absolute_difference_as_percent_of_the_mean_size": 60.1, "mean_absolute_difference_in_changes_between_members_as_percent_of_their_mean_size": 41.5}, "HISS against r²SCAN": {"on_each_member's_sign": {"agree": 6, "disagree": 0}, "on_each_pair's_order": {"agree": 14, "disagree": 1}, "mean_difference": 0.575, "mean_absolute_difference_as_percent_of_the_mean_size": 55.6, "mean_absolute_difference_in_changes_between_members_as_percent_of_their_mean_size": 66.8}, "HSE06, relaxed against r²SCAN": {"on_each_member's_sign": {"agree": 6, "disagree": 0}, "on_each_pair's_order": {"agree": 14, "disagree": 0, "too_close_to_tell": 1}, "mean_difference": 0.572, "mean_absolute_difference_as_percent_of_the_mean_size": 55.2, "mean_absolute_difference_in_changes_between_members_as_percent_of_their_mean_size": 32.4}}}, {"quantity": "the formation energy at charge −1, in eV", "methods_and_checks": ["Plane-wave PAW DFT in our DFT code, in periodic amorphous cells of about 72 metal atoms that a learned potential quenched and r²SCAN relaxed. r²SCAN found the structures, and the hybrids are single points there. DD-PBE0 has 1/ε∞ of exact exchange, and HISS is a double range-separated hybrid. Each site is an O that was chosen beside its cell's widest void. \"HSE06, relaxed\" is no single point, but has each structure converged again in HSE06. At each charge DFT relaxed starting structures about the site. Where a first round of those gave a form of the wanted sort, with an even number of electrons, a learned potential proposed more. The lowest form of that sort was taken, which needn't be the lowest in the cell. Where hops were searched, it then settled, step by step, into any lower minimum that it reaches with its charge kept, either over less than 0.2 eV or, if that minimum is no hop away, by a way no higher than its lowest hop. The film wasn't annealed about it. The two added O stay bonded: as a molecule at 0, a superoxide at −1 and a peroxide at −2. Unlike other even forms, the molecule was relaxed with spin, as a triplet, and has to keep at least 1.4 of its spin of 2 on its own atoms. Two separate added O may lie lower, and so may the charge −4, as two oxide ions. The first starts lay within about 3.5 Å of the chosen O, and were followed wherever they relaxed to. No dispersion correction was added, which would lower a molecule's energy in the film. Its turning and rattling are treated as harmonic vibrations, which is crude in a wide void. A formation energy has the Fermi level at the same method's conduction edge, counts O from ½O₂ at rest, and has Kumagai and Oba's correction for a charge's images. A level (q/q′) is the Fermi level at which those charges' lowest forms tie. Unless they say otherwise, levels are counted from the same method's conduction edge in the perfect cell, with its atoms at rest, so a positive one is in the band. The valence edge is that cell's highest filled level, and a level under it means that the holes would rather be in the band. Two charges' forms may lie at different places, and what is calculated from both then includes the energy of that move. A site that has no such form, as one that traps nothing, has no value. At 30 sites of ten such defects in three compositions, r²SCAN's search was repeated with up to twice the starts and other random shakes. Of their 55 forms, 51 kept their energy within 0.05 eV. The other four differed by 0.3 to 0.5 eV (20 to 35% of r²SCAN's mean gap), two each way, so a search can miss a lower form. In cells four times as large, relaxed again in r²SCAN at the lower cutoff and with no new search, 55 formation energies moved by 0.13 eV, and 39 levels by 0.12 (root mean squares; both about 9% of that gap). Those of charged added O, of two holes and of two trapped electrons moved by up to 0.5. At the same structures, 16 r²SCAN levels differed in VASP by 0.04 eV, and 47 formation energies by 0.08 (root mean squares; 3 and 6% of that gap). From each method's conduction edge, 27 two-electron levels of added O, and of N, F or Cl in an O's place, lay on average 0.60 eV higher in r²SCAN than in the RPA with G₀W₀'s edge, and 0.42 higher in HSE06 (20 and 14% of G₀W₀'s gap). DD-PBE0's and HISS's differed from the RPA's by 2 and 4% of it (root mean squares). No energy or level of this defect in an amorphous film was compared with a measurement, so those and their trends with composition are unchecked. We found no sound measured energy of a peroxide of In, Ga or Zn. In crystals, the enthalpies of making Li₂O₂, SrO₂ and BaO₂ from their metals' oxides and O₂ were compared with measured ones, at 298 K and with r²SCAN's harmonic modes. HSE06's were too high by 0.29 eV for each added O (a root mean square; 49% of their size), which misses our bar of 0.2 eV, DD-PBE0's by 49%, HISS's by 41% and r²SCAN's by 27%. HSE06's changes between metals were off by 17% of the measured changes, within our bar of 50%. HSE06's gap of amorphous InGaZnO₄ is 21% under measured ones, and DD-PBE0's and HISS's are 8 to 9% over."], "members": [{"member": "cell 1, site 123", "r²SCAN": -0.57, "HSE06": -0.43, "DD-PBE0": -0.77, "HISS": -1.06, "HSE06, relaxed": -0.47}, {"member": "cell 2, site 92", "r²SCAN": 0.93, "HSE06": 1.26, "DD-PBE0": 0.92, "HISS": 0.7, "HSE06, relaxed": 1.22}, {"member": "cell 3, site 132", "r²SCAN": 0.13, "HSE06": 0.29, "DD-PBE0": -0.05, "HISS": -0.6, "HSE06, relaxed": 0.25}, {"member": "cell 4, site 77", "r²SCAN": 0.54, "HSE06": 0.86, "DD-PBE0": 0.52, "HISS": 0.25, "HSE06, relaxed": 0.81}, {"member": "cell 5, site 116", "r²SCAN": 0.92, "HSE06": 1.29, "DD-PBE0": 0.95, "HISS": 0.74, "HSE06, relaxed": 1.21}, {"member": "cell 6, site 131", "r²SCAN": 0.1, "HSE06": 0.36, "DD-PBE0": 0.02, "HISS": -0.29, "HSE06, relaxed": 0.33}], "agreement": {"margin": 0.05, "all methods": {"on_each_member's_sign": {"agree": 4, "disagree": 2}, "on_each_pair's_order": {"agree": 13, "disagree": 0, "too_close_to_tell": 2}}, "HSE06 against r²SCAN": {"on_each_member's_sign": {"agree": 6, "disagree": 0}, "on_each_pair's_order": {"agree": 13, "disagree": 0, "too_close_to_tell": 2}, "mean_difference": 0.263, "mean_absolute_difference_as_percent_of_the_mean_size": 49.5, "mean_absolute_difference_in_changes_between_members_as_percent_of_their_mean_size": 16.6}, "DD-PBE0 against r²SCAN": {"on_each_member's_sign": {"agree": 4, "disagree": 0, "too_close_to_tell": 2}, "on_each_pair's_order": {"agree": 13, "disagree": 0, "too_close_to_tell": 2}, "mean_difference": -0.0767, "mean_absolute_difference_as_percent_of_the_mean_size": 16.3, "mean_absolute_difference_in_changes_between_members_as_percent_of_their_mean_size": 16.6}, "HISS against r²SCAN": {"on_each_member's_sign": {"agree": 4, "disagree": 2}, "on_each_pair's_order": {"agree": 13, "disagree": 0, "too_close_to_tell": 2}, "mean_difference": -0.385, "mean_absolute_difference_as_percent_of_the_mean_size": 72.4, "mean_absolute_difference_in_changes_between_members_as_percent_of_their_mean_size": 35.0}, "HSE06, relaxed against r²SCAN": {"on_each_member's_sign": {"agree": 6, "disagree": 0}, "on_each_pair's_order": {"agree": 13, "disagree": 0, "too_close_to_tell": 2}, "mean_difference": 0.217, "mean_absolute_difference_as_percent_of_the_mean_size": 40.8, "mean_absolute_difference_in_changes_between_members_as_percent_of_their_mean_size": 14.5}}}, {"quantity": "the formation energy at charge −2, in eV", "methods_and_checks": ["Plane-wave PAW DFT in our DFT code, in periodic amorphous cells of about 72 metal atoms that a learned potential quenched and r²SCAN relaxed. r²SCAN found the structures, and the hybrids are single points there. DD-PBE0 has 1/ε∞ of exact exchange, and HISS is a double range-separated hybrid. Each site is an O that was chosen beside its cell's widest void. \"HSE06, relaxed\" is no single point, but has each structure converged again in HSE06. At each charge DFT relaxed starting structures about the site. Where a first round of those gave a form of the wanted sort, with an even number of electrons, a learned potential proposed more. The lowest form of that sort was taken, which needn't be the lowest in the cell. Where hops were searched, it then settled, step by step, into any lower minimum that it reaches with its charge kept, either over less than 0.2 eV or, if that minimum is no hop away, by a way no higher than its lowest hop. The film wasn't annealed about it. The two added O stay bonded: as a molecule at 0, a superoxide at −1 and a peroxide at −2. Unlike other even forms, the molecule was relaxed with spin, as a triplet, and has to keep at least 1.4 of its spin of 2 on its own atoms. Two separate added O may lie lower, and so may the charge −4, as two oxide ions. The first starts lay within about 3.5 Å of the chosen O, and were followed wherever they relaxed to. No dispersion correction was added, which would lower a molecule's energy in the film. Its turning and rattling are treated as harmonic vibrations, which is crude in a wide void. A formation energy has the Fermi level at the same method's conduction edge, counts O from ½O₂ at rest, and has Kumagai and Oba's correction for a charge's images. A level (q/q′) is the Fermi level at which those charges' lowest forms tie. Unless they say otherwise, levels are counted from the same method's conduction edge in the perfect cell, with its atoms at rest, so a positive one is in the band. The valence edge is that cell's highest filled level, and a level under it means that the holes would rather be in the band. Two charges' forms may lie at different places, and what is calculated from both then includes the energy of that move. A site that has no such form, as one that traps nothing, has no value. At 30 sites of ten such defects in three compositions, r²SCAN's search was repeated with up to twice the starts and other random shakes. Of their 55 forms, 51 kept their energy within 0.05 eV. The other four differed by 0.3 to 0.5 eV (20 to 35% of r²SCAN's mean gap), two each way, so a search can miss a lower form. In cells four times as large, relaxed again in r²SCAN at the lower cutoff and with no new search, 55 formation energies moved by 0.13 eV, and 39 levels by 0.12 (root mean squares; both about 9% of that gap). Those of charged added O, of two holes and of two trapped electrons moved by up to 0.5. At the same structures, 16 r²SCAN levels differed in VASP by 0.04 eV, and 47 formation energies by 0.08 (root mean squares; 3 and 6% of that gap). From each method's conduction edge, 27 two-electron levels of added O, and of N, F or Cl in an O's place, lay on average 0.60 eV higher in r²SCAN than in the RPA with G₀W₀'s edge, and 0.42 higher in HSE06 (20 and 14% of G₀W₀'s gap). DD-PBE0's and HISS's differed from the RPA's by 2 and 4% of it (root mean squares). No energy or level of this defect in an amorphous film was compared with a measurement, so those and their trends with composition are unchecked. We found no sound measured energy of a peroxide of In, Ga or Zn. In crystals, the enthalpies of making Li₂O₂, SrO₂ and BaO₂ from their metals' oxides and O₂ were compared with measured ones, at 298 K and with r²SCAN's harmonic modes. HSE06's were too high by 0.29 eV for each added O (a root mean square; 49% of their size), which misses our bar of 0.2 eV, DD-PBE0's by 49%, HISS's by 41% and r²SCAN's by 27%. HSE06's changes between metals were off by 17% of the measured changes, within our bar of 50%. HSE06's gap of amorphous InGaZnO₄ is 21% under measured ones, and DD-PBE0's and HISS's are 8 to 9% over."], "members": [{"member": "cell 1, site 123", "r²SCAN": -0.87, "HSE06": -0.95, "DD-PBE0": -1.61, "HISS": -2.04, "HSE06, relaxed": -1.02}, {"member": "cell 2, site 92", "note": "One of its forms is shallow in r²SCAN.", "r²SCAN": 0.96, "HSE06": 1.06, "DD-PBE0": 0.41, "HISS": 0.06, "HSE06, relaxed": 1.01}, {"member": "cell 3, site 132", "r²SCAN": 0.68, "HSE06": 0.72, "DD-PBE0": 0.06, "HISS": -0.43, "HSE06, relaxed": 0.67}, {"member": "cell 4, site 77", "r²SCAN": -0.11, "HSE06": -0.11, "DD-PBE0": -0.77, "HISS": -1.23, "HSE06, relaxed": -0.17}, {"member": "cell 5, site 116", "r²SCAN": 0.66, "HSE06": 0.69, "DD-PBE0": 0.03, "HISS": -0.43, "HSE06, relaxed": 0.64}, {"member": "cell 6, site 131", "note": "One of its forms is shallow in r²SCAN.", "r²SCAN": 0.07, "HSE06": 0.11, "DD-PBE0": -0.54, "HISS": -1.0, "HSE06, relaxed": 0.06}], "agreement": {"margin": 0.05, "all methods": {"on_each_member's_sign": {"agree": 3, "disagree": 3}, "on_each_pair's_order": {"agree": 14, "disagree": 0, "too_close_to_tell": 1}}, "HSE06 against r²SCAN": {"on_each_member's_sign": {"agree": 6, "disagree": 0}, "on_each_pair's_order": {"agree": 14, "disagree": 0, "too_close_to_tell": 1}, "mean_difference": 0.0217, "mean_absolute_difference_as_percent_of_the_mean_size": 8.7, "mean_absolute_difference_in_changes_between_members_as_percent_of_their_mean_size": 8.5}, "DD-PBE0 against r²SCAN": {"on_each_member's_sign": {"agree": 4, "disagree": 1, "too_close_to_tell": 1}, "on_each_pair's_order": {"agree": 14, "disagree": 0, "too_close_to_tell": 1}, "mean_difference": -0.635, "mean_absolute_difference_as_percent_of_the_mean_size": 113.7, "mean_absolute_difference_in_changes_between_members_as_percent_of_their_mean_size": 9.2}, "HISS against r²SCAN": {"on_each_member's_sign": {"agree": 3, "disagree": 3}, "on_each_pair's_order": {"agree": 14, "disagree": 0, "too_close_to_tell": 1}, "mean_difference": -1.08, "mean_absolute_difference_as_percent_of_the_mean_size": 192.8, "mean_absolute_difference_in_changes_between_members_as_percent_of_their_mean_size": 12.6}, "HSE06, relaxed against r²SCAN": {"on_each_member's_sign": {"agree": 6, "disagree": 0}, "on_each_pair's_order": {"agree": 14, "disagree": 0, "too_close_to_tell": 1}, "mean_difference": -0.0333, "mean_absolute_difference_as_percent_of_the_mean_size": 9.0, "mean_absolute_difference_in_changes_between_members_as_percent_of_their_mean_size": 9.6}}}, {"quantity": "the barrier of the lowest hop found at charge 0 (O₂ moves to another place), in eV", "methods_and_checks": ["Plane-wave PAW DFT in our DFT code, in periodic amorphous cells of about 72 metal atoms that a learned potential quenched and r²SCAN relaxed. r²SCAN found the structures, and the hybrids are single points there. DD-PBE0 has 1/ε∞ of exact exchange, and HISS is a double range-separated hybrid. Each site is an O that was chosen beside its cell's widest void. \"HSE06, relaxed\" is no single point, but has each structure converged again in HSE06. At each charge DFT relaxed starting structures about the site. Where a first round of those gave a form of the wanted sort, with an even number of electrons, a learned potential proposed more. The lowest form of that sort was taken, which needn't be the lowest in the cell. Where hops were searched, it then settled, step by step, into any lower minimum that it reaches with its charge kept, either over less than 0.2 eV or, if that minimum is no hop away, by a way no higher than its lowest hop. The film wasn't annealed about it. The two added O stay bonded: as a molecule at 0, a superoxide at −1 and a peroxide at −2. Unlike other even forms, the molecule was relaxed with spin, as a triplet, and has to keep at least 1.4 of its spin of 2 on its own atoms. Two separate added O may lie lower, and so may the charge −4, as two oxide ions. The first starts lay within about 3.5 Å of the chosen O, and were followed wherever they relaxed to. No dispersion correction was added, which would lower a molecule's energy in the film. Its turning and rattling are treated as harmonic vibrations, which is crude in a wide void. A hop moves the defect by over 1.5 Å, or changes which anions are bonded to each other. It keeps its charge all the way, and in r²SCAN has a barrier back of at least 0.15 eV. Ways on which the charge leaves for a band weren't aimed at, and don't count. A hop may only cross the void that it's in, and leaving that can take several times as much, so the lowest doesn't show how mobile it is. It starts beside its cell's widest void, so the barriers to leaving that are probably higher than those between narrower places. Only the triplet's moves to other voids were aimed at, and at most sites only to those in which the molecule has at least 1.6 of its spin. That shuts out narrow voids, and any where it shares its spin with the film's O. A way counts if it keeps 1.4 at every minimum, though it may have less at a saddle. Splitting, or bonding to the film's O as a singlet, may be easier. A hop's barrier is r²SCAN's highest saddle over the start, with no zero-point energy or correction for images. Where it has several, those within 0.1 eV of that one were tested too, and some lower ones, as where its prefactor is large. Its rate adds the waiting time over any of them that lengthens the wait by a quarter or more in some method. An untested one may still be the slowest. A rate is along that one way, and counts no time in any minimum but the start. A hop's end may fall further. A single hop may be undone, so these aren't the activation energies of diffusion. A hop is a site's lowest of its sort in r²SCAN, even where the defect would sooner ionise. A site has no value where none of that sort was converged, and may have none where its search suggests a lower one, so those that have one needn't be typical. Nor has it one in a method in which the hop is shallow, with a filled level at its start or a counted saddle over the conduction edge or within 0.3 eV of it. Of a site's hops that end with the same sort of bonds among anions, only the lowest counts, and none does where a lower way was left unjoined. At 14 sites of seven such defects in two compositions, r²SCAN's search was repeated with about twice the starts and paths. Two, of F and Cl in an O's place, found lower starts and hadn't ended. Of the others' 14 lowest barriers, eight stayed within 0.05 eV, and six fell, by 3 to 23%, so a lower hop is often missed. Converged again in cells four times as large, in r²SCAN at the lower cutoff, 13 barriers moved by 0.06 eV (root mean square; 4% of their mean), and one of them by about 20%. Another, which moves 26 atoms, didn't converge there. At the same structures, 94 r²SCAN barriers, none of them O₂'s, differed in VASP by 0.05 eV (root mean square; 4% of their mean), and the oxide ion's by 9%. Against the RPA at the same structures, 131 barriers of F, Cl, N₂ and the oxide ion differed by 8% in r²SCAN, 4% in HSE06, 5% in DD-PBE0 and 14% in HISS (root mean squares, over their mean of 1.3 eV). These defects' prefactors weren't tested, and nor was the harmonic approximation. We know of no measured barrier or rate that is surely this defect's, so these values are unchecked."], "members": [{"member": "cell 2, site 92", "note": "With electrons at the conduction edge, in some method it may sooner change its charge.", "r²SCAN": 1.33, "HSE06": 1.33, "DD-PBE0": 1.33, "HISS": 1.33, "HSE06, relaxed": 1.32}, {"member": "cell 6, site 131", "note": "With electrons at the conduction edge, in some method it may sooner change its charge.", "r²SCAN": 1.21, "HSE06": 1.15, "DD-PBE0": 1.14, "HISS": 1.11}], "agreement": {"margin": 0.05, "all methods": {"on_each_member's_sign": {"agree": 2, "disagree": 0}, "on_each_pair's_order": {"agree": 1, "disagree": 0}}, "HSE06 against r²SCAN": {"on_each_member's_sign": {"agree": 2, "disagree": 0}, "on_each_pair's_order": {"agree": 1, "disagree": 0}, "mean_difference": -0.03, "mean_absolute_difference_as_percent_of_the_mean_size": 2.4, "mean_absolute_difference_in_changes_between_members_as_percent_of_their_mean_size": 50.0}, "DD-PBE0 against r²SCAN": {"on_each_member's_sign": {"agree": 2, "disagree": 0}, "on_each_pair's_order": {"agree": 1, "disagree": 0}, "mean_difference": -0.035, "mean_absolute_difference_as_percent_of_the_mean_size": 2.8, "mean_absolute_difference_in_changes_between_members_as_percent_of_their_mean_size": 58.3}, "HISS against r²SCAN": {"on_each_member's_sign": {"agree": 2, "disagree": 0}, "on_each_pair's_order": {"agree": 1, "disagree": 0}, "mean_difference": -0.05, "mean_absolute_difference_as_percent_of_the_mean_size": 3.9, "mean_absolute_difference_in_changes_between_members_as_percent_of_their_mean_size": 83.3}}}]}